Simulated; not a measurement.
{"formula": "Fe3Ge", "space_group": "I4/mmm", "property": "relaxed structure and formation energy", "method": {"name": "r²SCAN", "program": "dft", "known_error": "On magnetic metals in our tests, it missed measured formation enthalpies by 0.08 eV per atom and volumes by 2% on average. Its competing phases and elements may have used any of our builds. Put on one zero, their energies agreed within 0.13 meV per atom in nine of ten, but about one magnetic run in fifty ended in another state."}, "notes": ["A learned potential took the relaxation's first steps, and DFT finished it. No distortion of lower symmetry was looked for, except any that an order of spins or orbitals brings, so the crystal may be unstable against one.", "The hull is built from a list of measured and predicted phases of these elements, in the same method. Most of those were relaxed by a learned potential and then loosely by DFT, which in a few left the potential's cell as it was.", "In our tests the cohesive energies of 22 transition metals missed by 0.4 eV per atom on average, and a compound carries its elements' errors in proportion.", "The states at the Fermi level are averaged over about 0.1 eV.", "A label such as Fe1 counts that element's sites, in the structure's order.", "The formation energy is relative to ferromagnetic bcc Fe and diamond Ge.", "r²SCAN puts the magnetic metals Cr, Fe and Co too low in energy beside many of their compounds, so one that has been made can seem unstable, most of all where that element is among its competing phases. In our tests, the formation energies of CoSb, Co₂P, Zr₂Co, HfCo₂, FeGe, FeSi and Cr₃Si lay about 0.1 to 0.2 eV per atom above measured ones, but those of Pt's alloys with Cr or Fe (CrPt₃, FePt, FePt₃ and Fe₃Pt) lay about as far below.", "r²SCAN can give a metal moments that are too large, or that the real one lacks, and can choose the wrong order."], "structure": {"cell": {"a": 3.79, "c": 6.791}, "sites": [["Fe", "2a", 0, 0, 0], ["Fe", "4d", 0, 0.5, 0.25], ["Ge", "2b", 0, 0, 0.5]], "relaxed_in": "r²SCAN", "before_relaxation": {"source": "a calculated one from the Open Quantum Materials Database", "space_group": "I4/mmm", "cell": {"a": 3.653, "c": 7.188}, "sites": [["Fe", "2a", 0, 0, 0], ["Fe", "4d", 0, 0.5, 0.25], ["Ge", "2b", 0, 0, 0.5]]}}, "values": {"formation_energy_eV_per_atom": -0.028, "energy_above_hull_meV_per_atom": 48, "cohesive_energy_eV_per_atom": 4.5, "band_gap_eV": 0.0, "states_at_fermi_level_per_eV_per_atom": 0.57, "unenhanced_sommerfeld_coefficient_mJ_per_K2_per_mol_of_atoms": 1.34, "density_g_per_cm3": 8.18, "volume_Å3_per_atom": 12.19, "magnetic_order": "ferromagnetic", "kind_of_order_is_decided_in_this_method": true, "net_moment_μB_per_formula_unit": 7.69, "dimensions_of_bonding": 3, "is_polar": false, "nearest_neighbours_Å": {"Fe–Fe": 2.54, "Fe–Ge": 2.54}, "neighbours": {"Fe1": "8 Fe at 2.54 Å and 4 Ge at 2.68 Å [cuboctahedron]", "Fe2": "8 Fe (4 at 2.54 and 4 at 2.68 Å) and 4 Ge at 2.54 Å [cuboctahedron]", "Ge": "12 Fe (8 at 2.54 and 4 at 2.68 Å) [cuboctahedron]"}, "shortest_distances_of_other_pairs_Å": {"Ge–Ge": 3.79}, "lowest_mixture_of_other_formulas": [{"formula": "Fe4Ge", "space_group": "P-1", "share_of_atoms": 0.938, "formation_energy_eV_per_atom": -0.062, "structure_is_by_analogy": true}, {"formula": "Ge", "share_of_atoms": 0.062}], "energy_above_that_mixture_meV_per_atom": 31}, "measured": ["Measured on Fe3Ge (Ni3Sn type (D019), P63/mmc): saturation moment per atom 1.65 μB (extrapolated to 0 K).", "Measured on Fe3Ge (hexagonal, P63/mmc): saturation moment per atom 1.5 μB.", "Measured on Fe3Ge (ε (hexagonal), P63/mmc): saturation moment per atom 1.65 μB.", "Measured on Fe3Ge (P63/mmc): volume 12.21 Å³/atom (diffraction)."], "notes_on_the_results": {"notes": ["The crystal lies 48 meV per atom above another structure of this formula, one from the Materials Project in space group Pm-3m. That structure has a formation energy of −0.075 eV per atom and 12.3 Å³ per atom, and is listed with 4 atoms in its primitive cell. On its own mesh of k-points, that structure's gap is zero in r²SCAN. The Materials Project or the COD lists a sample in that space group."]}, "run_times": {"relaxation_and_ground_state": ["The learned potential PET-OMat, first guess at the structure, which DFT may not use (4 atoms): 9 s on 4 vCPUs (AMD EPYC).", "r²SCAN single point, 10 runs: from 4 s (4 atoms, 200 k-points, spin-polarised) to 13 s (8 atoms, 432 k-points, spin-polarised, light settings) on 4 vCPUs (AMD EPYC), summing to 81 s.", "r²SCAN single point, 7 runs (spin-polarised): from 5 s (8 atoms, 432 k-points, light settings) to 22 s (16 atoms, 480 k-points) on 16 vCPUs (AMD EPYC), summing to 75 s.", "r²SCAN relaxation (4 atoms, 800 k-points, spin-polarised, 7 steps): 17 s on 4 vCPUs (AMD EPYC).", "r²SCAN relaxation, 6 runs (spin-polarised): from 13 s (8 atoms, 480 k-points, 5 steps) to 25 s (16 atoms, 192 k-points, 9 steps) on 16 vCPUs (AMD EPYC), summing to 1.9 min.", "r²SCAN single point (4 atoms, 9×9×9 k-mesh, spin-polarised, light settings): 11 s on 4 vCPUs (AMD EPYC).", "r²SCAN single point with band energies (4 atoms, 4,500 k-points, bands at 392 k-points, spin-polarised): 11 s on 16 vCPUs (AMD EPYC).", "Together these used 61 vCPU-minutes."]}}